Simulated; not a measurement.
{"formula": "Na4PuMo4O16", "space_group": "I4_1/a", "property": "relaxed structure and formation energy", "method": {"name": "r²SCAN+U (U = 1 eV on Pu and 2.7 eV on Mo)", "program": "dft", "known_error": "On 18 oxides and halides of Np and Pu in our tests, each left out of the fit of its elements' energies, it missed measured formation enthalpies by 0.04 eV per atom on average, but, partly against estimated enthalpies, it put some halides 0.05 to 0.27 too low."}, "notes": ["The values with spin–orbit coupling rest on a further run, with no atom moved and the spins started along c. All the others leave it out.", "The hull is built from a list of measured and predicted phases of these elements, in the same method. Most of those were relaxed by a learned potential and then loosely by DFT, which in a few left the potential's cell as it was.", "The energies of the metals with a U, and of O₂, F₂ and Cl₂, each have a shift that is fitted to measured formation enthalpies.", "The density takes Pu's mass number as 244.", "A label such as O1 counts that element's sites, in the structure's order.", "The formation energy is relative to bcc Na, Pu's fitted energy, Mo's fitted energy and O₂'s fitted energy.", "Our list of phases has no other structure of this formula, so none was compared.", "The moments on plutonium are the spins alone, without the orbital moment, which opposes the spin and is usually as large or larger. The real moments on plutonium, and their order, may be quite different, or they may vanish.", "Plutonium has no stable isotope, so this crystal is radioactive.", "The formation energy isn't corrected for spin–orbit coupling.", "In our tests on NpO₂ and PuO₂, the gap in r²SCAN+U was 0.9 to 1.4 eV too narrow (against the measured gaps in McCleskey et al., J. Appl. Phys. 113, 013515, 2013).", "r²SCAN+U can choose the wrong magnetic order, or give one to a crystal that really has none."], "caution": "Some of these results are doubtful; see the notes after them.", "values": {"formation_energy_eV_per_atom": -2.281, "energy_above_hull_meV_per_atom": 0, "band_gap_eV": 2.14, "gap_is_direct": true, "least_direct_gap_eV": 2.14, "density_g_per_cm3": 4.33, "volume_Å3_per_atom": 14.98, "magnetic_order": "ferromagnetic", "kind_of_order_is_decided_in_this_method": false, "net_moment_μB_per_formula_unit": 4.0, "band_gap_with_spin_orbit_eV": 2.19, "dimensions_of_bonding": 3, "is_polar": false, "nearest_neighbours_Å": {"Mo–O": 1.73, "Pu–O": 2.34, "Na–O": 2.35}, "neighbours": {"Na": "6 O at 2.35 to 2.46 Å", "Pu": "8 O (4 at 2.34 and 4 at 2.35 Å) [PuO₈ triangular dodecahedron]", "Mo": "4 O at 1.73 to 1.82 Å [MoO₄ tetrahedron, angles 106 to 113°]", "O1 and O4": "1 Mo at 1.73 to 1.74 Å and 2 Na at 2.35 to 2.45 Å", "O2 and O3": "1 Mo at 1.81 to 1.82 Å, 1 Pu at 2.34 to 2.35 Å and 1 Na at 2.44 to 2.46 Å"}, "shortest_distances_of_other_pairs_Å": {"Na–Mo": 3.52, "Na–Na": 3.64, "Pu–Mo": 3.74, "Na–Pu": 3.82, "Mo–Mo": 3.93}, "lowest_mixture_of_other_formulas": [{"formula": "Na2Mo2O7", "space_group": "Cmce", "share_of_atoms": 0.88, "formation_energy_eV_per_atom": -2.091, "structure_is_from": "the Materials Project"}, {"formula": "PuO2", "space_group": "Fm-3m", "share_of_atoms": 0.12, "formation_energy_eV_per_atom": -3.613, "structure_is_from": "the Materials Project"}], "energy_above_that_mixture_meV_per_atom": -8}, "structure": {"origin_choice": 2, "cell": {"a": 11.335, "c": 11.656}, "sites": [["Na", "16f", 0.1169, 0.0299, 0.3459], ["Pu", "4a", 0, 0.25, 0.125], ["Mo", "16f", 0.0895, 0.0678, 0.8717], ["O", "16f", 0.0406, 0.406, 0.7981], ["O", "16f", 0.0603, 0.364, 0.2814], ["O", "16f", 0.0842, 0.4253, 0.0557], ["O", "16f", 0.1793, 0.4567, 0.475]], "relaxed_in": "r²SCAN+U (U = 1 eV on Pu and 2.7 eV on Mo)", "before_relaxation": {"source": "a calculated one from the Materials Project", "space_group": "I4_1/a", "origin_choice": 2, "cell": {"a": 11.383, "c": 12.014}, "sites": [["Na", "16f", 0.1078, 0.0224, 0.3463], ["Pu", "4a", 0, 0.25, 0.125], ["Mo", "16f", 0.0947, 0.0689, 0.8774], ["O", "16f", 0.0348, 0.4003, 0.8033], ["O", "16f", 0.0604, 0.368, 0.2732], ["O", "16f", 0.0873, 0.4237, 0.0535], ["O", "16f", 0.1724, 0.466, 0.4653]]}}, "notes_on_the_results": {"notes": ["DFT reaches this structure both by itself and after a learned potential has taken the relaxation's first steps. No distortion of lower symmetry was looked for, except any that an order of spins or orbitals brings, so the crystal may be unstable against one.", "Another state ties with parallel spins, which are shown by convention.", "The lowest orders that were compared lie within 1 meV per magnetic atom of each other, so in this method the crystal would order only below about 10 K, if at all, unless other pairs of spins couple more strongly.", "Through its 6 O, Na shares edges with 2 Na and 1 Pu, and corners with 6 Mo. Through its 8 O, Pu shares edges with 4 Na, and corners with 8 Mo. Through its 4 O, Mo shares corners with 6 Na and 2 Pu.", "The relaxed crystal is itself among the listed phases, one from the Materials Project, and the Materials Project or the COD lists a sample in its space group.", "The magnetic order is undecided, since the lowest states are too close to rank with confidence.", "The gap depends on the order: in r²SCAN+U and on the same k-points, another state, with opposed spins and no net moment, has a gap that is 0.08 eV wider.", "An order of the f orbitals strains the crystal by up to 0.7% and shifts atoms by up to 0.04 Å, which is averaged out in the structure that is given. Before that averaging, Pu has 8 O (2 at 2.32, 4 at 2.35 and 2 at 2.36 Å).", "Occupations of the f and d shells' natural orbitals, out of 1 for each spin, with U = 2.7 eV on Mo and 1 eV on Pu: Pu, majority 0.99 × 3, 0.98, 0.13, 0.10, 0.09 and minority 0.10, 0.07, 0.06 × 2, 0.05 × 2, 0.03; Mo, 0.41 × 2, 0.40, 0.39, 0.38 in both spins. These 5f orbitals are found without spin–orbit coupling, which would mix them, so the real states are combinations of them.", "The electrons with a U may settle in several states, and this is the lowest that a search found in this cell. The orbitals with a U have less symmetry than the starting structure, and the atoms were free to follow.", "The band gap is direct, at the zone-boundary point k = (0, 0, 1). Both edges of the gap belong to the majority spin. Here k is in the reciprocal axes of the conventional cell."]}, "run_times": {"relaxation_and_ground_state": ["The learned potential PET-OMat, first guess at the structure, which DFT may not use (50 atoms): 13 s on 4 vCPUs (AMD EPYC).", "r²SCAN+U single point, 23 runs (spin-polarised): from 21 s (50 atoms, 2×2×2 k-mesh, light settings) to 3.6 min (100 atoms, 4 k-points, light settings) on 16 vCPUs (AMD EPYC), summing to 40 min.", "r²SCAN+U single point (100 atoms, 32 k-points, spin-polarised): 11 min on 32 vCPUs (AMD EPYC).", "r²SCAN+U single point, 3 runs (50 atoms, 2×2×2 k-mesh, spin-polarised, light settings): 67 s to 2.2 min each on 4 vCPUs (AMD EPYC), summing to 5.2 min.", "r²SCAN+U search for the lowest filling of the orbitals, 3 runs (50 atoms, 4 k-points, spin-polarised, light settings): 4.2 to 14 min each on 16 vCPUs (AMD EPYC), summing to 22 min.", "r²SCAN+U search for the lowest filling of the orbitals, 3 runs (50 atoms, 4 k-points, spin-polarised, light settings): 95 s to 15 min each on 4 vCPUs (AMD EPYC), summing to 18 min.", "r²SCAN+U relaxation, 9 runs (50 atoms, spin-polarised): from 87 s (2×2×2 k-mesh, 2 steps) to 7.4 min (16 k-points, 7 steps) on 16 vCPUs (AMD EPYC), summing to 43 min.", "r²SCAN+U relaxation (100 atoms, 32 k-points, spin-polarised, 2 steps): 31 min on 32 vCPUs (AMD EPYC).", "r²SCAN+U single point with band energies, 3 runs (50 atoms, spin-polarised): from 78 s (2×2×2 k-mesh, bands at 15 k-points) to 4.2 min (4×4×4 k-mesh, bands at 53 k-points) on 16 vCPUs (AMD EPYC), summing to 8.6 min.", "r²SCAN+U+SOC single point with band energies (50 atoms, 2×2×2 k-mesh, bands at 15 k-points): 7.8 min on 32 vCPUs (AMD EPYC).", "Together these used 58 vCPU-hours."]}}